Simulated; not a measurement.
{"formula": "C17H12FN3OS2", "space_group": "P-1", "property": "effective masses", "method": {"name": "r²SCAN+rVV10 without spin–orbit coupling or phonons, as the bare bands' conductivity masses, averaged over each edge's carriers at 300 K", "program": "The DFT code and BoltzTraP2 26.3.1"}, "notes": ["A carrier's mass is the harmonic mean over directions.", "The distance to the next band is the least at one k-point, among the states within 0.1 eV of the edge.", "A density-of-states mass gives the effective density of states at 300 K, and can lie under the conductivity mass where a band isn't parabolic.", "Values are capped at 50 mₑ. A heavier mass is only rough, and the interpolation's noise can make it far too light.", "Coordinates of k are in the reciprocal axes of the conventional cell.", "The remaining notes are on the crystal's structure and ground state.", "In a crystal of molecules, the gap in r²SCAN+rVV10 was typically 35 to 45% narrower than by G₀W₀ in our tests."], "caution": "Some of these results are doubtful; see the notes after them.", "values": {"electron_mass_mₑ": 12, "electron_masses_by_direction_mₑ": {"at 15° from [1−11]": 5.4, "at 18° from [1−1−1]": 30, "at 16° from [110]": 36}, "electron_density_of_states_mass_mₑ": 11, "effective_density_of_conduction_states_at_300_K_per_cm3": 8.6e+20, "conduction_bottom_at": "zone-boundary point k = (0.5, −0.5, 0)", "distance_to_the_next_conduction_band_eV": 0.08, "hole_mass_mₑ": 10, "hole_masses_by_direction_mₑ": {"at 5° from [111]": 4.0, "at 5° from [11−1]": 38, "at 26° from [1−10]": "over 50"}, "hole_density_of_states_mass_mₑ": 10, "effective_density_of_valence_states_at_300_K_per_cm3": 8.2e+20, "valence_top_at": "zone-boundary point k = (0.5, 0, −0.5)", "distance_to_the_next_valence_band_eV": 0.01}, "structure": {"cell": {"a": 6.292, "b": 10.696, "c": 11.154, "alpha": 98.54, "beta": 94.7, "gamma": 99.62}, "sites": [["C", "2i", 0.0099, 0.3631, 0.321], ["C", "2i", 0.0422, 0.2804, 0.5072], ["C", "2i", 0.1238, 0.3023, 0.3991], ["C", "2i", 0.1482, 0.6828, 0.4595], ["C", "2i", 0.1825, 0.5976, 0.6483], ["C", "2i", 0.2062, 0.8829, 0.237], ["C", "2i", 0.2244, 0.9805, 0.3366], ["C", "2i", 0.2596, 0.6209, 0.5379], ["C", "2i", 0.2957, 0.525, 0.7247], ["C", "2i", 0.3034, 0.2696, 0.0164], ["C", "2i", 0.362, 0.7555, 0.0709], ["C", "2i", 0.3767, 0.1714, 0.0864], ["C", "2i", 0.3891, 0.8584, 0.1817], ["C", "2i", 0.3913, 0.9682, 0.6742], ["C", "2i", 0.4137, 0.3902, 0.8574], ["C", "2i", 0.4259, 0.0551, 0.3812], ["C", "2i", 0.4092, 0.0665, 0.773], ["H", "2i", 0.0737, 0.3814, 0.2367], ["H", "2i", 0.05, 0.8227, 0.2033], ["H", "2i", 0.0817, 0.9965, 0.3807], ["H", "2i", 0.205, 0.6977, 0.3727], ["H", "2i", 0.2763, 0.2753, 0.3783], ["H", "2i", 0.2161, 0.6843, 0.0698], ["H", "2i", 0.2343, 0.9097, 0.6398], ["H", "2i", 0.2646, 0.0841, 0.8143], ["H", "2i", 0.2805, 0.0763, 0.0493], ["H", "2i", 0.3514, 0.1948, 0.182], ["H", "2i", 0.4034, 0.5862, 0.5107], ["H", "2i", 0.4419, 0.1292, 0.4606], ["O", "2i", 0.1328, 0.3087, 0.0238], ["N", "2i", 0.4439, 0.5786, 0.2172], ["N", "2i", 0.4504, 0.3085, 0.9386], ["N", "2i", 0.4874, 0.4981, 0.7072], ["S", "2i", 0.181, 0.4558, 0.8424], ["S", "2i", 0.3378, 0.8212, 0.9282], ["F", "2i", 0.1568, 0.2233, 0.5843]], "relaxed_in": "r²SCAN+rVV10", "starting_structure": "a measured one from the Crystallography Open Database"}, "ground_state": {"method": "r²SCAN+rVV10", "program": "dft", "energy_above_hull_meV_per_atom": 278, "magnetic_order": "none"}, "notes_on_the_results": {"notes": ["Holes, whose edge lies at the zone-boundary point k = (0.5, 0, −0.5): 4.00 mₑ at 5° from [111], 37.6 at 5° from [11−1] and 66 at 26° from [1−10], with a harmonic mean of 10.3. Their density-of-states mass, with all bands and valleys, is 10.2 mₑ. At the edge's own wavevector, the next band lies 0.14 eV lower. Among the states within 0.1 eV of the edge, that vertical distance falls to about 0.01 eV.", "HSE06 puts the valence top at zone-boundary point k = (0.5, 0, 0), so the holes' masses may differ from these.", "The remaining notes are on the crystal's structure and ground state.", "Its volume ends 7% smaller than in the measured structure from which it began. The calculation leaves out thermal and zero-point expansion."], "on_the_method": {"known_error": "We have no test on crystals of molecules or on bands as narrow as its electrons' and holes', whose masses depend strongly on the functional, and whose real carriers often hop as small polarons."}}, "run_times": {"this_property": ["r²SCAN+rVV10 single point with band energies, 6 runs (72 atoms, 16 k-points): from 27 s (bands at 1 k-point) to 3.7 min (bands at 320 k-points) on 16 vCPUs (Intel Xeon), summing to 9.6 min.", "BoltzTraP2, band interpolation and Boltzmann transport (72 atoms, 6 bands, 382 irreducible k-points): 3 s on 4 vCPUs (Intel Xeon).", "Together these used 2.5 vCPU-hours."]}}